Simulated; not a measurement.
{"formula": "K2PtSe2", "space_group": "Immm", "property": "dielectric response", "method": {"name": "r²SCAN perturbation theory for the field, and r²SCAN+rVV10 finite displacements for the vibrations, at 0 K", "program": "dft", "known_error": "In our tests against measurements, in r²SCAN, electronic permittivities over 5, in transition metals' compounds, were typically 16% too high (12 crystals), and static ones under 20 in those compounds were 13% off (10, mostly measured at room temperature)."}, "notes": ["In our tests on crystals that have gaps under 1.5 eV and no Pb or Bi, the electronic permittivity was up to 40% off.", "The indices and the reflectance, at normal incidence, hold well below the gap and above the vibrations, and the polarisability is by Clausius and Mossotti's relation. A single permittivity is a mean over directions, and the single index and the reflectance follow from the mean electronic permittivity. The principal indices are listed lowest first, and the birefringence is their spread.", "Tensors have x along a and y in the plane of a and b, and a Born tensor is that of the atom at its site's listed position, with a row for each direction of the field.", "The listed frequencies are harmonic, at Γ and transverse, with each degenerate set given once. Stability away from Γ wasn't calculated.", "The values leave out spin–orbit coupling.", "The remaining notes are on the crystal's structure and ground state.", "The gap in r²SCAN+rVV10 is typically 20 to 30% too narrow, by our tests."], "caution": "The crystal's structure or ground state is in some doubt; see the notes after the results.", "structure": {"cell": {"a": 3.749, "b": 7.329, "c": 9.604}, "sites": [["K", "4i", 0, 0, 0.3007], ["Pt", "2b", 0, 0.5, 0.5], ["Se", "4g", 0, 0.2229, 0]], "relaxed_in": "r²SCAN+rVV10", "starting_structure": "a calculated one from the Materials Project"}, "values": {"static_permittivity": 8.61, "electronic_permittivity": 5.56, "ionic_permittivity": 3.04, "refractive_index": 2.36, "principal_refractive_indices": [1.884, 2.255, 2.837], "birefringence": 0.953, "reflectance_below_the_gap": 0.164, "electronic_polarisability_Å3_per_formula_unit": 19.0, "static_permittivity_tensor": [[11.7, 0, 0], [0, 8.44, 0], [0, 0, 5.72]], "electronic_permittivity_tensor": [[8.05, 0, 0], [0, 5.09, 0], [0, 0, 3.55]], "born_charges_e": [{"site": "K", "mean": 1.2, "tensor": [[1.05, 0, 0], [0, 1.2, 0], [0, 0, 1.35]]}, {"site": "Pt", "mean": 0.43, "tensor": [[2.24, 0, 0], [0, 0.19, 0], [0, 0, -1.13]]}, {"site": "Se", "mean": -1.42, "tensor": [[-2.17, 0, 0], [0, -1.29, 0], [0, 0, -0.79]]}], "infrared_active_frequencies_cm-1": [93, 96, 110, 157, 215, 217], "permittivity_that_each_adds": [0.82, 1.0, 0.26, 0.46, 0.11, 0.38], "other_optical_frequencies_cm-1": [64, 88, 136, 138, 182, 219], "highest_polar_longitudinal_frequency_cm-1": 233}, "ground_state": {"method": "r²SCAN+rVV10", "program": "dft", "energy_above_hull_meV_per_atom": 0, "magnetic_order": "none"}, "notes_on_the_results": {"notes": ["Of the 3.04 that the ions add to the mean permittivity, 1.00 comes from the vibration at 96 cm⁻¹ (kinetic energy 80% K and 17% Pt), 0.82 from that at 93 cm⁻¹ (82% K and 13% Pt) and 0.46 from that at 157 cm⁻¹ (55% K and 43% Se). The polar vibrations' mean frequency, weighted by what each adds and taken over inverse squares, is 109 cm⁻¹.", "The lowest optical vibration's kinetic energy is 76% Se and 24% K, and the highest one's 91% Se.", "The structure's symmetry forbids piezoelectricity.", "The remaining notes are on the crystal's structure and ground state.", "Learned potentials relaxed some other structures of this formula and put them higher, and DFT didn't calculate them, so one may still be lower."]}, "run_times": {"this_property": ["r²SCAN+rVV10 finite-difference Γ-point phonons with their ground state (5 atoms, 135 k-points): 30 s on 4 vCPUs (AMD EPYC 9R45).", "r²SCAN DFPT permittivity and Born charges with their ground state (5 atoms, 135 k-points, further k-points of its own for the field's response): 57 s on 4 vCPUs (AMD EPYC).", "Together these used 5.8 vCPU-minutes."]}}